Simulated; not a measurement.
{"formula": "RbCaF3", "space_group": "Pm-3m", "property": "relaxed structure and ground state", "method": {"name": "vdW-DF-cx", "program": "VASP 6.6.1", "in_general": "The crystal is relaxed with density functional theory in VASP, a plane-wave PAW code, using vdW-DF-cx, a nonlocal van der Waals functional, with spin. DFT starts from a learned potential's guess (PET-MAD or PET-OMat) where that lies near the starting structure, and from the starting structure too where the guess goes far. A few collinear magnetic orders are tried wherever a moment survives, and the relaxation keeps the starting symmetry unless such an order lowers it. All this is at 0 K, for perfectly ordered crystals, without zero-point energy, spin–orbit coupling or a Hubbard U. VASP gives the energies, forces and stresses, and our own optimiser moves the atoms and the cell, with the stress corrected for the finite cutoff."}, "structure": {"cell": {"a": 4.46}, "sites": [["Rb", "1a", 0, 0, 0], ["Ca", "1b", 0.5, 0.5, 0.5], ["F", "3c", 0, 0.5, 0.5]], "relaxed_in": "vdW-DF-cx", "starting_structure": "a measured one from the Crystallography Open Database", "before_relaxation": {"space_group": "Pm-3m", "cell": {"a": 4.445}, "sites": [["Rb", "1a", 0, 0, 0], ["Ca", "1b", 0.5, 0.5, 0.5], ["F", "3c", 0, 0.5, 0.5]]}}, "values": {"volume_Å3_per_atom": 17.74, "density_g_per_cm3": 3.42, "formation_energy_eV_per_atom": -3.556, "band_gap_eV": 6.75, "least_direct_gap_eV": 6.88, "magnetic_order": "none"}, "measured": ["Measured at an unlisted temperature: a = 4.445 Å (Journal of Physics C 14, 1713, 1981; COD 1530112). The relaxed volume is 1.0% larger."], "notes_on_the_results": {"notes": ["Relaxed RbCaF₃: space group Pm-3m, 5 atoms in the primitive cell, 17.74 Å³ per atom, 3.42 g/cm³", "Neighbours: Rb has 12 F at 3.15 Å [RbF₁₂ cuboctahedron]. Ca has 6 F at 2.23 Å [CaF₆ octahedron]. F has 2 Ca at 2.23 Å (180° apart) and 4 Rb at 3.15 Å. The shortest Rb–Ca distance is 3.86 Å.", "Formation energy: −3.556 eV per atom, from bcc Rb (space group Im-3m), fcc Ca (space group Fm-3m) and F₂ molecules.", "Magnetism: no moments survive from a start with parallel spins.", "Band gap (vdW-DF-cx): 6.75 eV, indirect, from R to Γ. The least direct gap is 6.88 eV, at Γ."]}, "run_times": {"this_calculation": ["VASP, vdW-DF-cx single point, 2 runs (5 atoms): 17 s (54 k-points, spin-polarised, light settings) and 23 s (256 k-points) on 16 vCPUs.", "The learned potential PET-OMat, finite-difference Hessian to precondition DFT's relaxation (5 atoms): 6 s on 4 vCPUs (AMD EPYC).", "VASP, vdW-DF-cx relaxation (5 atoms, 54 k-points, 3 steps): 29 s on 16 vCPUs (AMD EPYC).", "VASP, vdW-DF-cx single point with band energies (5 atoms, 5×5×5 k-mesh, bands at 67 k-points): 31 s on 16 vCPUs (AMD EPYC).", "Together these used 27 vCPU-minutes."]}}